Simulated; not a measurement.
{"molecule": "RuO2Cl2", "what": "The cross section and rate for the ionisation of dichlorodioxoruthenium by electrons, with its polarisability, in the gas", "formula": "Cl2O2Ru", "about": "Each species is calculated as one molecule in vacuum, in its lowest form found. Molecules are chosen to fill series, and some have never been made.", "series": ["The ions of MO2Cl2, in the gas", "The ions of RuO2X2, in the gas", "The ions of RuOₙCl2, in the gas", "The ions of RuO2Clₙ, in the gas"], "method": {"structure": "The lowest form found of the neutral, a singlet, from starts that the learned potential OrbMol-v2 proposed. It was relaxed in ωB97X-D3(BJ), in PySCF.", "cross_section": "The binary-encounter-Bethe (BEB) model of Kim and Rudd (Phys. Rev. A 50, 3954), a formula with no fitted constant, on the binding and kinetic energies of Hartree–Fock orbitals from PySCF 2.15.1. Those are in def2-TZVP. The level with the largest share (85%) of the orbital that ωB97X-D3(BJ)'s ion lacks is moved to ωB97M-V's vertical ionisation energy, as is any that lies above that, and the others keep Hartree–Fock's energies, which are often too deep. The rates depend strongly on those levels, so they're rougher than the peak. It's the total over all the ions that a collision gives, but leaves out excitation followed by autoionisation. Orbitals of like energies are listed together. Atoms beyond Ne have that basis uncontracted, and SBKJC core potentials, after Huo and Kim (Chem. Phys. Lett. 319, 576). Ionisation from those cores is left out.", "on_G₀W₀'s_levels": "The same sum, on ωB97X-D3(BJ)'s orbitals in that basis, with their binding energies from PySCF's G₀W₀ (density-fitted, by analytic continuation), and with no level moved. Each estimates a band of the photoelectron spectrum, without spin–orbit coupling, though beyond about 20 eV a real band often breaks up into satellites. Levels that DFT puts deeper than 40 eV only keep DFT's energies, and are marked so. A level's make-up is Löwdin's, in the free atoms' orbitals.", "dipole_and_polarisability": "ωB97M-V without its VV10 term, in PySCF, with all electrons in x2c-TZVPPall and diffuse functions. The polarisability is the electronic part alone, from the dipole in small static fields."}, "checks_against_measurements": ["On 1 measured peak cross section of a transition metal's compound, BEB on Hartree–Fock's levels is off by 0.30 Å² (2.0%), but that is too few to judge. BEB on G₀W₀'s levels is off by 9.7%.", "The rates, and the cross sections away from the peak, aren't checked.", "On 23 measured first photoelectron bands of transition metals' compounds (mostly closed shells), G₀W₀ is off by a mean of 0.25 eV (2.6%) and at most 0.7 eV, which passes the limit of 5% that was set beforehand. Their deeper levels aren't checked.", "On 16 measured polarisabilities (of hydrides, halides, three metallocenes and OsO4), ωB97M-V is off by a mean of 0.31 Å³ (3.6%), which passes the limit of 6% that was set beforehand, as do its trends. It had no case like this one, so this counts as unchecked."], "doubts": ["Some of these results are doubtful; see the notes after them."], "vertical_ionisation_energy_eV": {"ωB97M-V": 10.66, "PBE0-D3(BJ)": 10.31, "r²SCAN-D4": 9.89, "B2GP-PLYP-D3(BJ)": 11.31, "CCSD(T)": 10.26}, "Hartree–Fock_orbitals_[binding_eV,kinetic_eV,electrons]": [[12.6, 46.1, 2, "moved to the ionisation energy"], [12.7, 28.9, 2], [12.9, 27.3, 2], [13.6, 26.4, 2], [14.4, 41.0, 2], [14.8, 31.7, 2], [15.3, 50.6, 2], [15.6, 67.8, 2], [16.8, 47.7, 2], [18.6, 55.1, 2], [18.9, 66.0, 2], [19.6, 64.0, 2], [20.2, 62.9, 2], [30.0, 16.0, 4], [36.2, 85.7, 2], [37.2, 82.1, 2], [67.2, 60.4, 6], [94.8, 37.7, 2], [563.2, 794.7, 4]], "BEB_cross_section_Å²": {"12 eV": 0.122, "15 eV": 0.887, "20 eV": 3.24, "30 eV": 7.09, "50 eV": 10.7, "70 eV": 11.7, "100 eV": 11.8, "200 eV": 9.81, "500 eV": 5.99, "1000 eV": 3.7}, "its_peak": {"eV": 86, "Å²": 11.8}, "BEB_rate_coefficient_for_Maxwellian_electrons_m³_per_s": {"kT = 2 eV": {"value": 1.3e-16, "with_the_methods'_highest_and_lowest_ionisation_energies": [1.1e-16, 1.7e-16]}, "kT = 3 eV": {"value": 1.4e-15, "with_the_methods'_highest_and_lowest_ionisation_energies": [1.3e-15, 1.6e-15]}, "kT = 5 eV": {"value": 1.1e-14, "with_the_methods'_highest_and_lowest_ionisation_energies": [1.1e-14, 1.2e-14]}, "kT = 10 eV": {"value": 6.9e-14, "with_the_methods'_highest_and_lowest_ionisation_energies": [6.7e-14, 7.2e-14]}}, "on_G₀W₀'s_levels": {"G₀W₀_levels_[binding_eV,kinetic_eV,electrons,make-up]": [[10.5, 56.4, 2, "48% Cl 3p, 34% Ru 4d"], [11.8, 28.4, 2, "93% Cl 3p"], [12.0, 28.4, 2, "92% Cl 3p"], [12.4, 31.4, 2, "83% Cl 3p"], [13.3, 65.1, 2, "89% O 2p"], [13.4, 46.1, 4, "54% O 2p, 40% Cl 3p"], [13.8, 28.7, 2, "81% Cl 3p"], [15.3, 59.0, 2, "59% Ru 4d, 25% O 2p"], [15.4, 50.6, 2, "46% Ru 4d, 26% Cl 3p"], [16.6, 57.7, 2, "52% Ru 4d, 44% O 2p"], [16.8, 64.9, 2, "48% O 2p, 40% Ru 4d"], [17.2, 64.7, 2, "48% O 2p, 38% Ru 4d"], [25.4, 16.3, 4, "91% Cl 3s"], [29.9, 87.1, 2, "87% O 2s"], [30.7, 83.4, 2, "80% O 2s"], [58.3, 60.7, 4, "98% Ru 4p", "DFT's"], [59.9, 59.6, 2, "95% Ru 4p", "DFT's"], [82.3, 37.6, 2, "96% Ru 4s", "DFT's"], [526.1, 793.9, 4, "100% O 1s", "DFT's"]], "BEB_cross_section_Å²": {"12 eV": 0.14, "15 eV": 1.48, "20 eV": 4.56, "30 eV": 8.97, "50 eV": 12.9, "70 eV": 13.9, "100 eV": 13.8, "200 eV": 11.4, "500 eV": 6.87, "1000 eV": 4.22}, "its_peak": {"eV": 81, "Å²": 14.0}, "BEB_rate_coefficient_for_Maxwellian_electrons_m³_per_s": {"kT = 2 eV": 2e-16, "kT = 3 eV": 2e-15, "kT = 5 eV": 1.6e-14, "kT = 10 eV": 8.9e-14}, "agreement": "Its first level, at 10.54 eV, is 1% below ωB97M-V's vertical ionisation energy. Its peak is 18% above that on Hartree–Fock's levels, and its rate at kT = 3 eV is 46% above theirs."}, "in_ωB97M-V": {"dipole_moment_D": 0.82, "mean_polarisability_Å³": 10.7}, "atoms_in_ωB97X-D3(BJ)_Å": "Ru 0.000 0.000 0.000; O 0.418 -1.425 -0.694; O 0.739 1.456 -0.144; Cl -0.339 -0.372 2.154; Cl -2.164 0.304 -0.343", "notes_on_the_results": {"doubts": ["ωB97M-V is 0.40 eV from CCSD(T) for the vertical ionisation energy, so the main value is unsure.", "The double hybrid lies 0.66 eV outside the other functionals' range for the vertical ionisation energy. Either side may be wrong, as where one determinant describes a species badly.", "In the reference determinant of B2GP-PLYP-D3(BJ), RuO2Cl2⁺ at the neutral's structure is a mixture of spins (⟨S²⟩ is 1.46, against 0.75 for a pure doublet), which makes B2GP-PLYP-D3(BJ) less sure."]}, "run_times": ["ωB97X-D3(BJ) relaxations of a neutral species, with its vibrations, and its single points in four functionals and with spin–orbit coupling, and its ions at that structure, its Hartree–Fock orbitals and its dipole in small fields, in PySCF (5 atoms): 943 s on 4 vCPUs (AMD EPYC).", "a repeat of a neutral's Hartree–Fock orbitals, in PySCF (5 atoms): 11 s on 16 vCPUs (AMD EPYC).", "ωB97X-D3(BJ) single points of a neutral and its cation, with the neutral's Hartree–Fock orbitals and G0W0 levels, in PySCF (5 atoms): 80 s on 4 vCPUs (Intel Xeon)."]}